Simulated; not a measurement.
{"material": "Al0.67Sc0.33N with Mg on 4.17% of the cation sites and Si on 4.17% of the cation sites, stress-free", "series": ["Wurtzites with 2 Mg on cation sites and 2 Si on cation sites, in a cell of 48 formula units, stress-free: the host changes", "Al0.67Sc0.33N with 2 Mg on cation sites and 2 X on cation sites, in a cell of 48 formula units, stress-free: the element X changes", "Al0.67Sc0.33N with n Mg on cation sites and n Si on cation sites, in a cell of 48 formula units, stress-free: the number n changes", "Al0.67Sc0.33N with 2 X on cation sites and 2 Si on cation sites, in a cell of 48 formula units, stress-free: the element X changes"], "method": "Plane-wave PAW DFT in our DFT code, with static nuclei, in a neutral periodic cell of 48 formula units, Al28Sc16Si2Mg2N48. Structures were searched with the learned potential PET-MAD, which also proposed the steps, and relaxed on r²SCAN+rVV10's forces at the k-point (¼, ¼, ¼). Values in r²SCAN, PBEsol and LDA are each relaxed again in that functional, on its own lattice, and HSE06's are single points on the r²SCAN+rVV10 structures. Energies, gaps and charges are taken on four k-points that include Γ, after a search for lower electronic states, which also tries spin in the main method, and in the others if the gap is narrow. A gap is between the last filled and the first empty level there, a defect's included. The smooth cutoff is centred at 570 eV, or 510 eV in HSE06. The cell's size and c/a are free, and it keeps its hexagonal or cubic shape. The cations are in one fixed quasi-random arrangement. Coordinations are Hoppe's effective ones, with their weighted bond lengths. The layered structure is the wurtzite's own cell, relaxed with each column's mean buckling held at zero, so it needn't be a minimum. Rock salt and zinc blende have a quasi-random arrangement of their own. Two cells' levels are lined up by the mean electrostatic potential at their N atoms. There is no vibrational, surface or interface energy.", "known_errors": ["The checks against measurements give mean differences, for r²SCAN+rVV10 unless another method is named. Our marks were set beforehand. A value's is in brackets, and changes between compositions or stresses have to be within 50% of their size, with 80% going the right way.", "The lattice constant a, against AlScN and GaScN films: 0.8% off on 13 values (mark 1%); the changes are 31% off; 9 of 9 go the right way. This met our marks.", "The ratio c/a, against AlScN, AlBN, GaScN and ZnMgO films: 0.9% off on 20 values (mark 1.5%); the changes are 33% off; 12 of 12 go the right way. This met our marks.", "The HSE06 gap, against AlScN, AlBN, AlYN and ZnMgO films: 12% off on 13 values (mark 10%); the changes are 39% off; 7 of 8 go the right way. This missed our marks.", "The dopant's share past which rock salt is lower than wurtzite, against where it first appears in films: 33% off on 4 values (mark 25%). This missed our marks. It's 49% against 35 to 40% in AlScN, 37% against 58% in ZnMgO, and 19% against 30% in AlCrN.", "Other dopants weren't checked, nor the effects of vacancies or strain.", "VASP's r²SCAN+rVV10 differs by 1% on 7 energies (of 339 meV per formula unit on average).", "In undoped crystals, on 33 energies (of 350 meV per formula unit on average), the differences from the RPA are 3% for r²SCAN+rVV10, 5% for r²SCAN, 9% for PBEsol, 6% for LDA and 4% for HSE06.", "A doped cell's stress-free phases are searched twice, the second time harder. So a lower form may remain.", "Another quasi-random arrangement of the dopants changed 36 energies between phases by 5% on average, and 27 meV per formula unit at most."], "energy_over_the_wurtzite_phase_meV_per_formula_unit": {"layered hexagonal (held flat)": {"r²SCAN+rVV10": 73.9, "r²SCAN": 84.7, "PBEsol": 39.7, "LDA": 29.2, "HSE06": 73.0, "methods_agree_on_the_sign": "yes"}, "rock salt": {"r²SCAN+rVV10": 111.9, "r²SCAN": 157.2, "PBEsol": 37.3, "LDA": 13.0, "HSE06": 120.9, "methods_agree_on_the_sign": "yes"}, "zinc blende": {"r²SCAN+rVV10": 96.5, "r²SCAN": 95.3, "PBEsol": 92.2, "LDA": 96.0, "HSE06": 99.7, "methods_agree_on_the_sign": "yes"}}, "lowest_of_these": {"r²SCAN+rVV10": "wurtzite", "r²SCAN": "wurtzite", "PBEsol": "wurtzite", "LDA": "wurtzite", "HSE06": "wurtzite"}, "changes": {"from": "AlN with Sc on 33.3% of the cation sites, stress-free", "the layered hexagonal (held flat) phase's energy over the wurtzite phase's, in meV per formula unit": {"r²SCAN+rVV10": -1.7, "r²SCAN": -1.6, "PBEsol": -1.0, "LDA": -1.8, "HSE06": -1.1, "methods_agree_on_the_sign": "too close to tell"}, "the rock salt phase's energy over the wurtzite phase's, in meV per formula unit": {"r²SCAN+rVV10": 10.0, "r²SCAN": 9.8, "PBEsol": 10.9, "LDA": 9.7, "HSE06": 11.9, "methods_agree_on_the_sign": "yes"}, "the zinc blende phase's energy over the wurtzite phase's, in meV per formula unit": {"r²SCAN+rVV10": -7.1, "r²SCAN": -6.8, "PBEsol": -6.7, "LDA": -7.2, "HSE06": -7.2, "methods_agree_on_the_sign": "yes"}, "the wurtzite phase's gap, in eV": {"r²SCAN+rVV10": -0.22, "r²SCAN": -0.24, "PBEsol": -0.16, "LDA": -0.14, "HSE06": -0.22, "methods_agree_on_the_sign": "yes"}, "the wurtzite phase's last filled and first empty levels, in eV": {"HSE06": [0.15, -0.07]}}, "phases": {"wurtzite": {"search": "PET-MAD relaxed 51 starts, of which 51 kept this phase, and r²SCAN+rVV10 refined 2.", "r²SCAN+rVV10": {"a_A": 3.263, "c_A": 5.008, "c_over_a": 1.535, "mean_u": 0.3941, "least_and_most_buckling_of_a_column_A": [0.34, 0.63], "volume_per_cation_site_A3": 23.09, "by_element": {"Al": {"coordination": 3.9, "bond_A": 1.906, "bader_charge_e": 2.49}, "Sc": {"coordination": 4.0, "bond_A": 2.071, "bader_charge_e": 1.88}, "Si": {"coordination": 3.9, "bond_A": 1.786, "bader_charge_e": 3.12}, "Mg": {"coordination": 4.0, "bond_A": 2.052, "bader_charge_e": 1.69}, "N": {"coordination": 3.7, "bond_A": 1.94, "bader_charge_e": -2.28}}}, "r²SCAN": {"a_A": 3.265, "c_A": 5.026}, "PBEsol": {"a_A": 3.269, "c_A": 4.99}, "LDA": {"a_A": 3.246, "c_A": 4.934}, "gap_eV": {"r²SCAN+rVV10": 3.48, "r²SCAN": 3.51, "PBEsol": 3.03, "LDA": 3.0, "HSE06": 4.36}}, "layered hexagonal (held flat)": {"r²SCAN+rVV10": {"a_A": 3.438, "c_A": 4.267, "c_over_a": 1.241, "mean_u": 0.5, "least_and_most_buckling_of_a_column_A": [0.0, 0.0], "volume_per_cation_site_A3": 21.84, "by_element": {"Al": {"coordination": 4.6, "bond_A": 1.976, "bader_charge_e": 2.51}, "Sc": {"coordination": 4.8, "bond_A": 2.109, "bader_charge_e": 1.88}, "Si": {"coordination": 4.5, "bond_A": 1.869, "bader_charge_e": 3.1}, "Mg": {"coordination": 4.6, "bond_A": 2.105, "bader_charge_e": 1.7}, "N": {"coordination": 4.5, "bond_A": 2.01, "bader_charge_e": -2.29}}}, "r²SCAN": {"a_A": 3.443, "c_A": 4.273}, "PBEsol": {"a_A": 3.444, "c_A": 4.256}, "LDA": {"a_A": 3.416, "c_A": 4.216}, "gap_eV": {"r²SCAN+rVV10": 1.98, "r²SCAN": 1.99, "PBEsol": 1.58, "LDA": 1.53, "HSE06": 2.82}, "last_filled_and_first_empty_levels'_shifts_from_the_wurtzite_phase_eV": {"HSE06": [1.13, -0.41]}}, "rock salt": {"search": "PET-MAD relaxed 51 starts, of which 51 kept this phase, and r²SCAN+rVV10 refined 2.", "r²SCAN+rVV10": {"a_A": 4.217, "volume_per_cation_site_A3": 18.75, "by_element": {"Al": {"coordination": 5.8, "bond_A": 2.066, "bader_charge_e": 2.52}, "Sc": {"coordination": 5.9, "bond_A": 2.163, "bader_charge_e": 1.89}, "Mg": {"coordination": 5.8, "bond_A": 2.159, "bader_charge_e": 1.71}, "Si": {"coordination": 5.7, "bond_A": 1.965, "bader_charge_e": 3.07}, "N": {"coordination": 5.7, "bond_A": 2.09, "bader_charge_e": -2.3}}}, "r²SCAN": {"a_A": 4.224}, "PBEsol": {"a_A": 4.215}, "LDA": {"a_A": 4.179}, "gap_eV": {"r²SCAN+rVV10": 1.72, "r²SCAN": 1.75, "PBEsol": 1.24, "LDA": 1.18, "HSE06": 2.53}, "last_filled_and_first_empty_levels'_shifts_from_the_wurtzite_phase_eV": {"HSE06": [1.08, -0.75]}}, "zinc blende": {"search": "PET-MAD relaxed 51 starts, of which 51 kept this phase, and r²SCAN+rVV10 refined 2.", "r²SCAN+rVV10": {"a_A": 4.534, "volume_per_cation_site_A3": 23.3, "by_element": {"Al": {"coordination": 4.0, "bond_A": 1.91, "bader_charge_e": 2.48}, "Sc": {"coordination": 4.0, "bond_A": 2.07, "bader_charge_e": 1.86}, "Mg": {"coordination": 4.0, "bond_A": 2.063, "bader_charge_e": 1.69}, "Si": {"coordination": 4.0, "bond_A": 1.786, "bader_charge_e": 3.12}, "N": {"coordination": 3.8, "bond_A": 1.944, "bader_charge_e": -2.27}}}, "r²SCAN": {"a_A": 4.541}, "PBEsol": {"a_A": 4.536}, "LDA": {"a_A": 4.498}, "gap_eV": {"r²SCAN+rVV10": 2.92, "r²SCAN": 2.95, "PBEsol": 2.48, "LDA": 2.49, "HSE06": 3.64}, "last_filled_and_first_empty_levels'_shifts_from_the_wurtzite_phase_eV": {"HSE06": [0.15, -0.58]}}}, "r²SCAN+rVV10_structure_of_the_wurtzite_phase": {"cell_A": [[9.789, 0.0, 0.0], [0.0, 11.303, 0.0], [0.0, 0.0, 10.016]], "fractional_positions": {"Al": "0.9992 0.0087 0.0023; 0.1655 0.2419 0.9999; 0.9971 0.1607 0.2510; 0.9934 0.0072 0.5032; 0.1530 0.2542 0.5021; 0.9947 0.1707 0.7545; 0.1586 0.9253 0.2567; 0.9907 0.4938 0.5095; 0.9954 0.6717 0.7413; 0.1605 0.9226 0.7508; 0.3327 0.1701 0.2626; 0.5062 0.4100 0.2615; 0.5099 0.2488 0.4997; 0.3383 0.4943 0.0040; 0.5026 0.7497 0.9977; 0.5095 0.9201 0.2595; 0.5133 0.7493 0.5060; 0.5047 0.9121 0.7458; 0.8347 0.2431 0.9989; 0.6693 0.1620 0.2585; 0.6742 0.9981 0.5043; 0.8326 0.2498 0.5028; 0.6728 0.1646 0.7489; 0.8353 0.9214 0.2577; 0.6799 0.5015 0.5042; 0.8308 0.7514 0.5080; 0.6760 0.6708 0.7543; 0.8391 0.9233 0.7478", "Sc": "0.1585 0.4087 0.2418; 0.9966 0.4962 0.9811; 0.1605 0.7555 0.0005; 0.1594 0.7541 0.4920; 0.3325 0.9984 0.0075; 0.5015 0.2535 0.0022; 0.3364 0.9991 0.4837; 0.3310 0.1645 0.7360; 0.5043 0.4171 0.7363; 0.3390 0.6713 0.2393; 0.3276 0.4943 0.4876; 0.3315 0.6676 0.7490; 0.6689 0.9987 0.9962; 0.8298 0.4104 0.2480; 0.8341 0.7575 0.9932; 0.6685 0.6695 0.2472", "Si": "0.1607 0.4091 0.7568; 0.8339 0.4093 0.7553", "Mg": "0.9936 0.6686 0.2581; 0.6616 0.4996 0.9946", "N": "0.9973 0.0026 0.1940; 0.1651 0.2303 0.1901; 0.9941 0.1689 0.4441; 0.1433 0.4117 0.4468; 0.9999 0.0110 0.6922; 0.1461 0.2637 0.6944; 0.0003 0.1701 0.9428; 0.1788 0.4042 0.9348; 0.9947 0.5013 0.1816; 0.1650 0.7658 0.2106; 0.9841 0.6549 0.4709; 0.1479 0.9304 0.4431; 0.9980 0.4845 0.7120; 0.1553 0.7595 0.7044; 0.9991 0.6660 0.9265; 0.1542 0.9300 0.9395; 0.3374 0.0038 0.2277; 0.5020 0.2453 0.2166; 0.3289 0.1870 0.4579; 0.5182 0.4132 0.4597; 0.3340 0.9847 0.6948; 0.5157 0.2411 0.6893; 0.3256 0.1688 0.9422; 0.4881 0.4199 0.9348; 0.3442 0.4854 0.2004; 0.5035 0.7696 0.1852; 0.3484 0.6733 0.4546; 0.5215 0.9091 0.4478; 0.3012 0.4867 0.6956; 0.5157 0.7489 0.6937; 0.3396 0.6586 0.9633; 0.4970 0.9058 0.9328; 0.6687 0.0029 0.2068; 0.8325 0.2329 0.1887; 0.6723 0.1633 0.4499; 0.8335 0.4114 0.4570; 0.6712 0.0008 0.6965; 0.8339 0.2578 0.6950; 0.6766 0.1707 0.9350; 0.8271 0.3982 0.9274; 0.6548 0.4922 0.1999; 0.8336 0.7674 0.1975; 0.6723 0.6645 0.4582; 0.8367 0.9178 0.4511; 0.6998 0.5023 0.6977; 0.8339 0.7578 0.7000; 0.6586 0.6721 0.9402; 0.8483 0.9312 0.9334"}}, "run_times": ["one phase's search with PET-MAD, and its r²SCAN+rVV10 relaxations in our DFT code, 6 runs (96 atoms): 115 to 299 s each on 8 vCPUs (AMD EPYC 9755, Intel Xeon, Intel Xeon 6975P-C).", "one route's r²SCAN+rVV10 relaxations and elastic bands in our DFT code, with starts and steps from PET-MAD (96 atoms): 561 s on 8 vCPUs (AMD EPYC 9755).", "r²SCAN+rVV10 single points in our DFT code, with a search for lower electronic states and Bader charges (96 atoms): 747 s on 8 vCPUs (AMD EPYC 9755).", "the phases, bands and saddle relaxed again in r²SCAN, in our DFT code, with steps from PET-MAD (96 atoms): 522 s on 8 vCPUs (AMD EPYC 9755).", "r²SCAN single points in our DFT code, with a search for lower electronic states (96 atoms): 343 s on 8 vCPUs (AMD EPYC 9755).", "the phases, bands and saddle relaxed again in PBEsol, in our DFT code, with steps from PET-MAD (96 atoms): 405 s on 8 vCPUs (AMD EPYC 9755).", "PBEsol single points in our DFT code, with a search for lower electronic states (96 atoms): 74 s on 8 vCPUs (AMD EPYC 9755).", "the phases, bands and saddle relaxed again in LDA, in our DFT code, with steps from PET-MAD (96 atoms): 540 s on 8 vCPUs (AMD EPYC 9755).", "LDA single points in our DFT code, with a search for lower electronic states (96 atoms): 79 s on 8 vCPUs (AMD EPYC 9755).", "HSE06 single points in our DFT code, with a search for lower electronic states (96 atoms): 39 s on one H100."]}